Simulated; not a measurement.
{"material": "amorphous SiO₂/largely crystalline HfO₂ with an oxide layer of 75% Al and 25% Po", "family": "dipole layers between amorphous silica and largely crystalline hafnia", "design": {"dopant": "Po", "codopant": "Al", "share": 75}, "added_cations_1e14_per_cm2": {"Al": 5.44, "Po": 1.81}, "method": "Learned potentials made this structure. NEP89 quenched the two films, and PET-MAD relaxed them, and then, with every mass set to 25 u, melted the middle of the stack at 5000 K, held it at 3200 K for 4.5 ps, cooled it to 1400 K in 9 ps and then to 100 K, and relaxed it. r²SCAN at 500 eV (PAW, Γ point, dipole correction) then relaxed it for up to 12 steps, towards 0.12 eV/Å. Atoms tagged 0 stayed where the potentials put them, and those tagged 2 moved as one body. The undoped stacks' and crystalline oxides' values were calculated beforehand in the DFT code, with the same PAW files. A threshold shift is the vacuum step of a blank, which is the same stack with a layer of HfO₂, less this stack's.", "check_against_measurements": "This method missed its check: for six elements, differences between mean shifts were 0.32 V off, where 0.25 was allowed and predicting no change gives 0.44. That supports a large change's direction, and not its size. The other quantities are unchecked. Measured with Al alone, in other stacks: +40 mV for each 10¹⁴/cm² (Suarez-Segovia et al., IEEE Electron Device Letters), and +0.12 V for 0.56 nm of its oxide (Zheng et al., IEEE Transactions on Electron Devices, 2022). No measured shift was compared for Po.", "limits": "There is no silicon channel, gate metal or fixed charge, and the layer was put at the interface by hand. The potentials have no explicit long-range electrostatics. PET-MAD's energies favour large dipoles more than r²SCAN's do, so it probably exaggerates differences between layers. The slab's free faces can set its gap. The melt's height is fixed by an assumed volume for each oxide, which the added thickness mostly repeats.", "note": "This is one small glass. Its step scatters from glass to glass by 0.6 to 1.2 V, depending on the layer, so only the mean of many is a prediction. A state's shares are as the DFT code divides it among the atoms, and another division would give other shares.", "zero_of_the_shifts": "The blank only adds HfO₂ to HfO₂, which should shift nothing, yet its vacuum step lies 0.26 ± 0.05 V from that of the stack with no layer, for an unknown cause. So the zero of these shifts is unsure by about that much, and those from the blank were mostly more negative than the measured ones.", "threshold_shift_of_all_cells_V": {"mean": -0.368, "standard_error": 0.079, "cells": 126, "mean_from_the_stack_with_no_layer": -0.106}, "r2SCAN": {"vacuum_step_hafnia_less_silica_eV": -1.4, "slab_gap_eV": 2.344, "highest_filled_state_shares": {"O": 0.95, "Si": 0.03, "Hf": 0.0, "Al": 0.01, "Po": 0.0}, "lowest_empty_state_shares": {"O": 0.43, "Si": 0.01, "Hf": 0.02, "Al": 0.03, "Po": 0.51}, "threshold_shift_V": -0.226, "largest_force_left_eV_per_angstrom": 0.085, "dopants": {"Al": {"effective_coordination_number": 4.18, "oxygen_bond_angstrom": 1.776, "share_of_its_oxygens_on_Si": 0.33, "share_of_its_oxygens_on_Hf": 0.57}, "Po": {"effective_coordination_number": 2.84, "oxygen_bond_angstrom": 2.002, "share_of_its_oxygens_on_Si": 0.17, "share_of_its_oxygens_on_Hf": 0.33}}, "Si_O_Si_bridges": 43, "oxygens_on_one_Si": 10, "O_O_bonds": 0}, "structure_from_the_learned_potentials": {"cell_angstrom": [10.5, 10.5, 29.0], "elements": "O Si O O O O O O O O O O O Si Si Si O O Si Si O O O O Si Si O Si Si O Si O Si O O O O Si O Si Si O O O Si O O O O O Si O O O O O O O Si O Si O Si O O Si Si Si Si O O O O Hf O O O Hf O O O Hf O O Hf O O Hf Hf O O Hf O O O O Hf O O O O Hf Hf O Hf O Hf Hf O Hf O O O Hf O O Hf O O Hf O O O Hf Hf O Hf O O O O Hf Hf O O Hf O O O O O Hf O O O O O O O O O O Al Po O Po Al O O O Al Al Al Al O", "tags": "100110001110111100110010000011100110110001111101011010011110000111001100121121222111221122211111122121222221211212221121221121112212211221112221111111111111111111111", "positions_angstrom": [[5.525, 9.178, 13.631], [8.002, 7.991, 6.182], [7.133, 3.147, 7.553], [8.013, 6.475, 9.53], [1.43, 6.229, 11.155], [8.863, 3.274, 5.645], [6.727, 7.056, 5.795], [1.797, 2.548, 8.632], [9.983, 7.484, 12.428], [5.282, 5.146, 12.854], [3.211, 7.77, 10.071], [3.029, 1.208, 6.718], [7.343, 0.113, 14.935], [6.862, 10.061, 13.486], [9.718, 3.456, 11.644], [6.142, 7.04, 16.305], [7.755, 9.486, 5.52], [6.931, 1.698, 5.296], [5.062, 4.583, 11.392], [3.465, 10.257, 12.215], [6.109, 5.636, 7.928], [7.339, 0.576, 7.656], [10.364, 3.585, 10.182], [2.779, 5.827, 8.533], [5.842, 5.8, 6.341], [6.678, 1.872, 8.423], [9.803, 2.257, 8.101], [6.895, 0.259, 6.098], [4.368, 8.844, 9.654], [1.032, 6.087, 14.034], [0.476, 6.222, 12.494], [10.271, 7.116, 8.313], [10.006, 3.238, 6.782], [10.237, 10.076, 12.25], [5.451, 3.001, 11.47], [5.298, 10.439, 6.1], [6.1, 5.304, 10.436], [6.851, 2.157, 11.494], [10.113, 4.796, 7.228], [2.876, 5.554, 6.934], [8.895, 7.682, 8.971], [7.137, 1.787, 9.943], [8.158, 3.097, 11.859], [7.915, 9.079, 12.68], [9.275, 8.819, 11.866], [2.622, 2.498, 18.188], [8.03, 8.326, 7.766], [3.6, 5.009, 10.833], [1.516, 6.285, 6.349], [2.14, 0.62, 11.794], [0.56, 0.806, 11.677], [4.183, 9.732, 8.265], [6.757, 0.892, 12.471], [0.881, 2.665, 6.133], [4.234, 6.1, 6.21], [9.149, 8.687, 10.231], [6.055, 6.81, 17.913], [4.372, 9.952, 10.876], [2.725, 6.209, 10.137], [3.01, 3.944, 6.74], [10.464, 6.344, 6.889], [6.355, 4.455, 5.526], [4.367, 0.51, 7.303], [9.994, 4.88, 12.353], [0.226, 0.959, 10.105], [6.417, 6.39, 9.325], [2.219, 2.569, 7.052], [7.271, 3.165, 5.94], [0.347, 2.327, 9.286], [5.682, 7.853, 9.49], [9.401, 7.14, 5.883], [5.075, 1.674, 8.206], [4.064, 7.152, 20.058], [9.228, 10.079, 23.276], [9.296, 3.919, 18.271], [9.225, 9.411, 18.126], [5.728, 8.616, 21.883], [9.183, 5.516, 19.65], [2.228, 0.839, 21.696], [2.229, 3.364, 21.884], [7.478, 0.873, 23.652], [3.778, 9.327, 17.336], [0.118, 2.252, 12.369], [5.804, 9.47, 18.052], [7.477, 7.497, 22.173], [3.976, 6.123, 23.644], [3.965, 1.925, 20.175], [5.577, 5.788, 19.61], [2.228, 10.081, 23.278], [3.979, 8.931, 23.704], [9.226, 0.833, 21.693], [5.616, 0.359, 19.631], [7.478, 9.909, 19.908], [7.026, 2.853, 16.236], [2.514, 7.703, 17.906], [7.385, 7.184, 20.098], [7.404, 3.022, 18.382], [3.978, 0.873, 23.648], [2.228, 8.614, 21.885], [7.63, 1.957, 20.072], [5.729, 6.09, 21.691], [0.61, 8.721, 18.33], [3.978, 2.248, 22.177], [9.228, 3.359, 21.888], [5.728, 4.832, 23.273], [7.475, 3.683, 23.703], [3.976, 7.5, 22.174], [2.319, 6.172, 19.436], [7.477, 8.931, 23.699], [1.921, 6.874, 15.86], [3.816, 4.658, 19.616], [0.479, 3.68, 23.703], [7.325, 4.629, 19.73], [5.729, 10.082, 23.276], [9.23, 8.61, 21.885], [0.475, 6.121, 23.653], [9.17, 0.545, 19.506], [0.161, 7.704, 16.363], [9.231, 6.083, 21.692], [2.159, 0.841, 19.497], [2.222, 6.088, 21.694], [3.979, 3.682, 23.702], [9.122, 5.164, 15.74], [0.85, 3.583, 18.177], [0.478, 7.494, 22.178], [1.832, 5.375, 17.455], [7.498, 8.406, 18.513], [3.773, 10.028, 19.347], [0.479, 8.93, 23.704], [7.477, 6.124, 23.644], [0.669, 4.86, 19.748], [2.228, 4.832, 23.276], [7.477, 2.246, 22.178], [3.53, 6.591, 14.527], [0.492, 10.079, 19.854], [0.478, 2.245, 22.177], [5.728, 3.365, 21.882], [5.872, 5.585, 15.545], [4.191, 0.583, 16.201], [0.408, 2.077, 19.695], [5.731, 0.839, 21.696], [9.228, 4.831, 23.276], [0.476, 0.871, 23.648], [7.639, 7.611, 16.128], [4.093, 0.93, 13.295], [0.65, 7.397, 19.902], [8.474, 1.342, 17.677], [9.008, 6.772, 18.155], [1.859, 10.248, 17.733], [5.488, 4.206, 17.923], [5.596, 1.865, 18.366], [5.007, 8.102, 15.957], [5.719, 3.922, 16.223], [10.209, 3.761, 14.761], [2.709, 8.73, 15.583], [3.19, 1.676, 14.94], [4.058, 8.395, 14.334], [4.317, 3.603, 15.146], [0.991, 3.126, 16.181], [9.26, 2.032, 14.931], [9.173, 6.766, 16.392], [4.216, 3.07, 18.812], [4.544, 5.254, 14.329], [7.994, 1.379, 15.912], [3.041, 8.935, 12.977]]}, "structure_after_r2SCAN": {"cell_angstrom": [10.5, 10.5, 29.0], "elements": "O Si O O O O O O O O O O O Si Si Si O O Si Si O O O O Si Si O Si Si O Si O Si O O O O Si O Si Si O O O Si O O O O O Si O O O O O O O Si O Si O Si O O Si Si Si Si O O O O Hf O O O Hf O O O Hf O O Hf O O Hf Hf O O Hf O O O O Hf O O O O Hf Hf O Hf O Hf Hf O Hf O O O Hf O O Hf O O Hf O O O Hf Hf O Hf O O O O Hf Hf O O Hf O O O O O Hf O O O O O O O O O O Al Po O Po Al O O O Al Al Al Al O", "tags": "100110001110111100110010000011100110110001111101011010011110000111001100121121222111221122211111122121222221211212221121221121112212211221112221111111111111111111111", "positions_angstrom": [[5.657, 9.194, 13.628], [8.002, 7.991, 6.182], [7.133, 3.147, 7.553], [8.02, 6.481, 9.544], [1.438, 6.218, 11.101], [8.863, 3.274, 5.645], [6.727, 7.056, 5.795], [1.797, 2.548, 8.632], [10.018, 7.439, 12.416], [5.408, 5.052, 12.826], [3.24, 7.774, 10.063], [3.029, 1.208, 6.718], [7.579, 0.08, 14.874], [6.992, 10.063, 13.456], [9.752, 3.433, 11.647], [6.446, 6.946, 16.222], [7.755, 9.486, 5.52], [6.931, 1.698, 5.296], [5.097, 4.547, 11.361], [3.534, 10.225, 12.235], [6.109, 5.636, 7.928], [7.339, 0.576, 7.656], [10.362, 3.576, 10.174], [2.779, 5.827, 8.533], [5.842, 5.8, 6.341], [6.678, 1.872, 8.423], [9.803, 2.257, 8.101], [6.895, 0.259, 6.098], [4.398, 8.854, 9.654], [1.211, 6.102, 13.963], [0.548, 6.206, 12.475], [10.271, 7.116, 8.313], [10.006, 3.238, 6.782], [10.324, 10.033, 12.234], [5.466, 2.959, 11.411], [5.298, 10.439, 6.1], [6.113, 5.279, 10.399], [6.888, 2.154, 11.476], [10.113, 4.796, 7.228], [2.876, 5.554, 6.934], [8.895, 7.682, 8.971], [7.181, 1.776, 9.93], [8.186, 3.104, 11.86], [7.982, 9.069, 12.605], [9.355, 8.793, 11.838], [2.988, 2.398, 18.061], [8.03, 8.326, 7.766], [3.627, 5.026, 10.859], [1.516, 6.285, 6.349], [2.199, 0.551, 11.778], [0.629, 0.773, 11.653], [4.183, 9.732, 8.265], [6.816, 0.903, 12.471], [0.881, 2.665, 6.133], [4.234, 6.1, 6.21], [9.208, 8.684, 10.212], [6.409, 6.717, 17.83], [4.444, 9.953, 10.879], [2.757, 6.214, 10.127], [3.01, 3.944, 6.74], [10.464, 6.344, 6.889], [6.355, 4.455, 5.526], [4.367, 0.51, 7.303], [10.094, 4.828, 12.399], [0.265, 0.942, 10.091], [6.427, 6.392, 9.318], [2.219, 2.569, 7.052], [7.271, 3.165, 5.94], [0.349, 2.317, 9.28], [5.706, 7.856, 9.486], [9.401, 7.14, 5.883], [5.075, 1.674, 8.206], [4.415, 7.064, 19.964], [9.584, 9.988, 23.193], [9.65, 3.851, 18.209], [9.559, 9.338, 18.053], [6.083, 8.524, 21.799], [9.526, 5.454, 19.566], [2.584, 0.747, 21.613], [2.584, 3.273, 21.801], [7.834, 0.782, 23.568], [4.128, 9.22, 17.285], [0.176, 2.222, 12.327], [6.152, 9.38, 17.985], [7.833, 7.406, 22.089], [4.332, 6.032, 23.56], [4.303, 1.842, 20.089], [5.917, 5.696, 19.533], [2.584, 9.99, 23.194], [4.335, 8.84, 23.62], [9.582, 0.742, 21.61], [5.97, 0.276, 19.552], [7.828, 9.822, 19.838], [7.339, 2.794, 16.172], [2.817, 7.612, 17.842], [7.745, 7.093, 20.016], [7.756, 2.958, 18.312], [4.334, 0.782, 23.564], [2.584, 8.523, 21.802], [7.989, 1.874, 19.985], [6.084, 5.999, 21.608], [0.945, 8.658, 18.261], [4.333, 2.157, 22.093], [9.583, 3.268, 21.804], [6.084, 4.741, 23.189], [7.83, 3.592, 23.619], [4.332, 7.408, 22.091], [2.655, 6.093, 19.367], [7.832, 8.84, 23.616], [2.18, 6.816, 15.812], [4.131, 4.571, 19.521], [0.835, 3.589, 23.619], [7.675, 4.55, 19.657], [6.084, 9.991, 23.193], [9.585, 8.519, 21.801], [0.831, 6.03, 23.569], [9.509, 0.459, 19.431], [0.442, 7.644, 16.311], [9.587, 5.992, 21.608], [2.518, 0.753, 19.418], [2.578, 5.996, 21.61], [4.334, 3.591, 23.619], [9.451, 5.065, 15.68], [1.185, 3.489, 18.124], [0.833, 7.402, 22.094], [2.13, 5.285, 17.347], [7.837, 8.324, 18.442], [4.123, 9.938, 19.283], [0.834, 8.839, 23.62], [7.833, 6.033, 23.56], [1.026, 4.78, 19.676], [2.583, 4.74, 23.192], [7.832, 2.155, 22.094], [3.754, 6.495, 14.496], [0.841, 10.0, 19.779], [0.834, 2.154, 22.093], [6.083, 3.274, 21.798], [6.128, 5.484, 15.485], [4.564, 0.483, 16.203], [0.776, 1.998, 19.62], [6.086, 0.748, 21.612], [9.584, 4.739, 23.193], [0.831, 0.78, 23.564], [7.937, 7.506, 15.985], [4.085, 0.887, 13.357], [0.957, 7.305, 19.815], [8.823, 1.276, 17.59], [9.302, 6.683, 18.05], [2.208, 10.178, 17.657], [5.824, 4.131, 17.87], [5.952, 1.791, 18.308], [5.283, 7.981, 15.892], [6.011, 3.827, 16.17], [10.544, 3.683, 14.718], [2.987, 8.681, 15.552], [3.395, 1.576, 15.121], [4.254, 8.325, 14.274], [4.561, 3.481, 15.161], [1.253, 2.96, 16.146], [9.519, 2.02, 14.835], [9.47, 6.683, 16.295], [4.557, 2.983, 18.735], [4.757, 5.144, 14.336], [8.291, 1.322, 15.837], [3.187, 8.851, 12.948]]}, "run_times": ["melt and quench of 2 cells with the learned potential PET-MAD, 64 runs (165 atoms): 3,810 to 7,407 s each on 4 vCPUs (AMD EPYC).", "r²SCAN relaxation, 127 runs (165 atoms): 298 to 1,766 s each on 16 vCPUs (AMD EPYC, Intel Xeon).", "HSE06 single point, 4 runs (165 atoms): 636 to 881 s each on 16 vCPUs (AMD EPYC, Intel Xeon)."]}